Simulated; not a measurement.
{"formula": "TaFe4Sn", "space_group": "F-43m", "property": "electric field gradients and quadrupole couplings", "method": {"name": "r²SCAN", "program": "dft", "known_error": "In our tests on 74 crystals, none a known magnet or with a U, 83 quadrupole couplings lay typically 10% from the measured ones, but small ones can be far off, and in four salts with nearly degenerate d orbitals Fe's Mössbauer splittings were mostly 1.6 to 3 times too large."}, "notes": ["The gradients are for atoms at rest. Vzz is the tensor's principal value of largest size.", "Spin–orbit coupling is left out, which can move the gradients at and beside Ta and Sn. In our tests it moved some heavy elements' by next to nothing, and Bi's in Bi₂Se₃ by over half.", "The gradients are those of the magnetic state, whose order, uneven filling of the orbitals or slight distortion can give a site a gradient or an asymmetry that the structure's symmetry forbids. Where it makes a site's atoms differ, the largest is given.", "The remaining notes are on the crystal's structure and ground state.", "r²SCAN puts the magnetic metals Cr, Fe and Co too low in energy beside many of their compounds, so one that has been made can seem unstable, most of all where that element is among its competing phases. r²SCAN puts grey tin, the reference for Sn, about 0.1 eV per atom too far below white tin, the metal (against the real difference in Mehl et al., arXiv:2010.07168). So a metal's formation energy can be about 0.1 eV too high for each Sn atom, as our fit to measured intermetallics also finds, with a wide scatter. That changes its energy above the hull only where elemental Sn is a competing phase.", "The magnetic orders were compared without spin–orbit coupling, which is strong on Ta, and can change which is lowest.", "r²SCAN can give a metal moments that are too large, or that the real one lacks, and can choose the wrong order."], "values": {"sites": {"Ta": {"Vzz_1e21_V_per_m2": 0.0}, "Fe": {"Vzz_1e21_V_per_m2": -10.5, "asymmetry": 0.0, "Vzz_axis": "along ⟨111⟩"}, "Sn": {"Vzz_1e21_V_per_m2": 0.0}}}, "structure": {"cell": {"a": 6.946}, "sites": [["Ta", "4a", 0, 0, 0], ["Fe", "16e", 0.6253, 0.6253, 0.6253], ["Sn", "4c", 0.25, 0.25, 0.25]], "relaxed_in": "r²SCAN", "starting_structure": "a calculated one from the Alexandria database"}, "ground_state": {"method": "r²SCAN", "program": "dft", "energy_above_hull_meV_per_atom": 21, "magnetic_order": "ferrimagnetic"}, "notes_on_the_results": {"notes": ["Among the atoms of Fe, Vzz lies along 4 different directions.", "By Löwdin's projections, Fe's d orbitals hold 6.78 electrons, and dxy + dx²−y² − (dxz + dyz)/2 − dz² is −0.19, with z along the axis of Vzz. These counts move charge from anions to cations, so they compare only between sites with like neighbours, and to about 0.03 electron. A positive imbalance makes Vzz more positive, but uneven p orbitals, which aren't counted, often outweigh it."]}, "run_times": {"this_property": ["r²SCAN single point with electric field gradients (6 atoms, 17×17×17 k-mesh, spin-polarised): 38 s on 16 vCPUs (AMD EPYC).", "r²SCAN single point with electric field gradients (6 atoms, 13×13×13 k-mesh, spin-polarised): 61 s on 4 vCPUs (AMD EPYC).", "r²SCAN single point (6 atoms, 1,024 k-points, spin-polarised): 41 s on 4 vCPUs (AMD EPYC).", "Together these used 17 vCPU-minutes."]}}